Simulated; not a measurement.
{"series": "Ions by the loss of H from MH3(OMe2), in the gas", "what_changes": "the central atom, M", "about": "These values are gathered from the members' own records, and the series may have further members that aren't given here. A pair of members is compared in the methods that have both. The methods disagree on it if two put it in opposite orders, each by more than any stated margin, and it's otherwise too close to tell if one is within that margin. Signs are counted likewise. A percentage is null where the mean size is within the margin. Agreement between methods doesn't show that they're right.", "quantities": [{"quantity": "the threshold at 0 K of dissociative attachment, with the electron on what is lost, in eV", "methods_and_checks": ["A threshold is the least energy that an electron has to bring for the parts at rest, with no barrier or resonance calculated, and a negative one means that the step gives out energy. Single points in PySCF, in a triple-zeta basis with diffuse functions (quadruple zeta for CCSD(T)), on ωB97X-D3(BJ) structures, with a shared spin–orbit shift and, unless the value is vertical, zero-point energy. A member may never have been made. Each ion has the lowest form that any start reached. Other isomers weren't searched for, and may lie lower. Thresholds of attachment aren't checked against measurements."], "members": [{"member": "e⁻ + BH3(OMe2) → BH2(OMe2) + H⁻", "ωB97M-V": 3.64, "PBE0-D3(BJ)": 3.59, "r²SCAN-D4": 3.46, "B2GP-PLYP-D3(BJ)": 3.77, "CCSD(T)": 3.63}, {"member": "e⁻ + AlH3(OMe2) → AlH2(OMe2) + H⁻", "ωB97M-V": 3.06, "PBE0-D3(BJ)": 2.94, "r²SCAN-D4": 2.88, "B2GP-PLYP-D3(BJ)": 3.16, "CCSD(T)": 3.02}, {"member": "e⁻ + GaH3(OMe2) → GaH2(OMe2) + H⁻", "ωB97M-V": 2.76, "PBE0-D3(BJ)": 2.79, "r²SCAN-D4": 2.74, "B2GP-PLYP-D3(BJ)": 2.96, "CCSD(T)": 2.84}, {"member": "e⁻ + InH3(OMe2) → InH2(OMe2) + H⁻", "ωB97M-V": 2.4, "PBE0-D3(BJ)": 2.42, "r²SCAN-D4": 2.35, "B2GP-PLYP-D3(BJ)": 2.55, "CCSD(T)": 2.43}], "agreement": {"margin": 0.05, "all methods": {"on_each_member's_sign": {"agree": 4, "disagree": 0}, "on_each_pair's_order": {"agree": 6, "disagree": 0}}, "PBE0-D3(BJ) against ωB97M-V": {"on_each_member's_sign": {"agree": 4, "disagree": 0}, "on_each_pair's_order": {"agree": 6, "disagree": 0}, "mean_difference": -0.03, "mean_absolute_difference_as_percent_of_the_mean_size": 1.9, "mean_absolute_difference_in_changes_between_members_as_percent_of_their_mean_size": 12.9}, "r²SCAN-D4 against ωB97M-V": {"on_each_member's_sign": {"agree": 4, "disagree": 0}, "on_each_pair's_order": {"agree": 6, "disagree": 0}, "mean_difference": -0.107, "mean_absolute_difference_as_percent_of_the_mean_size": 3.6, "mean_absolute_difference_in_changes_between_members_as_percent_of_their_mean_size": 15.2}, "B2GP-PLYP-D3(BJ) against ωB97M-V": {"on_each_member's_sign": {"agree": 4, "disagree": 0}, "on_each_pair's_order": {"agree": 6, "disagree": 0}, "mean_difference": 0.145, "mean_absolute_difference_as_percent_of_the_mean_size": 4.9, "mean_absolute_difference_in_changes_between_members_as_percent_of_their_mean_size": 8.0}, "CCSD(T) against ωB97M-V": {"on_each_member's_sign": {"agree": 4, "disagree": 0}, "on_each_pair's_order": {"agree": 6, "disagree": 0}, "mean_difference": 0.015, "mean_absolute_difference_as_percent_of_the_mean_size": 1.3, "mean_absolute_difference_in_changes_between_members_as_percent_of_their_mean_size": 10.0}}}, {"quantity": "the threshold at 0 K of dissociative ionisation, in eV", "methods_and_checks": ["A threshold is the least energy that an electron has to bring for the parts at rest, with no barrier or resonance calculated, and a negative one means that the step gives out energy. Single points in PySCF, in a triple-zeta basis with diffuse functions (quadruple zeta for CCSD(T)), on ωB97X-D3(BJ) structures, with a shared spin–orbit shift and, unless the value is vertical, zero-point energy. A member may never have been made. Each ion has the lowest form that any start reached. Other isomers weren't searched for, and may lie lower. The check that follows covers only the members that are marked as within it. On 16 measured thresholds of dissociative ionisation (of halomethanes, three hydrides and three carbonyls), ωB97M-V is off by a mean of 0.25 eV (2.1%), which passes the limit of 3% that was set beforehand, as do its trends."], "members": [{"member": "e⁻ + BH3(OMe2) → BH2(OMe2)⁺ + H + 2 e⁻", "ωB97M-V": 9.29, "PBE0-D3(BJ)": 9.28, "r²SCAN-D4": 9.34, "B2GP-PLYP-D3(BJ)": 9.16, "CCSD(T)": 9.32}, {"member": "e⁻ + AlH3(OMe2) → AlH2(OMe2)⁺ + H + 2 e⁻", "ωB97M-V": 8.91, "PBE0-D3(BJ)": 8.87, "r²SCAN-D4": 8.95, "B2GP-PLYP-D3(BJ)": 8.8, "CCSD(T)": 8.95}, {"member": "e⁻ + GaH3(OMe2) → GaH2(OMe2)⁺ + H + 2 e⁻", "ωB97M-V": 8.95, "PBE0-D3(BJ)": 8.89, "r²SCAN-D4": 9.02, "B2GP-PLYP-D3(BJ)": 8.84, "CCSD(T)": 9.0}, {"member": "e⁻ + InH3(OMe2) → InH2(OMe2)⁺ + H + 2 e⁻", "ωB97M-V": 8.7, "PBE0-D3(BJ)": 8.58, "r²SCAN-D4": 8.69, "B2GP-PLYP-D3(BJ)": 8.54, "CCSD(T)": 8.69}], "agreement": {"margin": 0.05, "all methods": {"on_each_member's_sign": {"agree": 4, "disagree": 0}, "on_each_pair's_order": {"agree": 5, "disagree": 0, "too_close_to_tell": 1}}, "PBE0-D3(BJ) against ωB97M-V": {"on_each_member's_sign": {"agree": 4, "disagree": 0}, "on_each_pair's_order": {"agree": 5, "disagree": 0, "too_close_to_tell": 1}, "mean_difference": -0.0575, "mean_absolute_difference_as_percent_of_the_mean_size": 0.6, "mean_absolute_difference_in_changes_between_members_as_percent_of_their_mean_size": 19.3}, "r²SCAN-D4 against ωB97M-V": {"on_each_member's_sign": {"agree": 4, "disagree": 0}, "on_each_pair's_order": {"agree": 5, "disagree": 0, "too_close_to_tell": 1}, "mean_difference": 0.0375, "mean_absolute_difference_as_percent_of_the_mean_size": 0.5, "mean_absolute_difference_in_changes_between_members_as_percent_of_their_mean_size": 13.8}, "B2GP-PLYP-D3(BJ) against ωB97M-V": {"on_each_member's_sign": {"agree": 4, "disagree": 0}, "on_each_pair's_order": {"agree": 5, "disagree": 0, "too_close_to_tell": 1}, "mean_difference": -0.127, "mean_absolute_difference_as_percent_of_the_mean_size": 1.4, "mean_absolute_difference_in_changes_between_members_as_percent_of_their_mean_size": 9.4}, "CCSD(T) against ωB97M-V": {"on_each_member's_sign": {"agree": 4, "disagree": 0}, "on_each_pair's_order": {"agree": 5, "disagree": 0, "too_close_to_tell": 1}, "mean_difference": 0.0275, "mean_absolute_difference_as_percent_of_the_mean_size": 0.4, "mean_absolute_difference_in_changes_between_members_as_percent_of_their_mean_size": 10.5}}}, {"quantity": "the threshold at 0 K of dissociative attachment, with the electron on what remains, in eV", "methods_and_checks": ["A threshold is the least energy that an electron has to bring for the parts at rest, with no barrier or resonance calculated, and a negative one means that the step gives out energy. Single points in PySCF, in a triple-zeta basis with diffuse functions (quadruple zeta for CCSD(T)), on ωB97X-D3(BJ) structures, with a shared spin–orbit shift and, unless the value is vertical, zero-point energy. A member may never have been made. Each ion has the lowest form that any start reached. Other isomers weren't searched for, and may lie lower. Thresholds of attachment aren't checked against measurements."], "members": [{"member": "e⁻ + AlH3(OMe2) → AlH2(OMe2)⁻ (as loosely held pieces) + H", "note": "AlH2(OMe2)⁻ has 1 stretched or broken Al–O bond (4.39 Å). Without the long bond, its pieces are AlH2 (Hirshfeld charge -0.91) and C2H6O (Hirshfeld charge -0.09). So this value isn't comparable with an intact ion's. In ωB97M-V the form found of AlH2(OMe2)⁻ lies 2.16 eV above AlH(OMe)⁻ and CH4, which were calculated separately, so it's at best metastable, and a loose complex of those would be lower.", "ωB97M-V": 3.27, "PBE0-D3(BJ)": 3.1, "r²SCAN-D4": 3.26, "B2GP-PLYP-D3(BJ)": 3.36, "CCSD(T)": 3.28}, {"member": "e⁻ + GaH3(OMe2) → GaH2(OMe2)⁻ (as loosely held pieces) + H", "note": "GaH2(OMe2)⁻ has 1 stretched or broken Ga–O bond (4.37 Å). Without the long bond, its pieces are GaH2 (Hirshfeld charge -0.91) and C2H6O (Hirshfeld charge -0.10). So this value isn't comparable with an intact ion's. In ωB97M-V the form found of GaH2(OMe2)⁻ lies 1.67 eV above GaH(OMe)⁻ and CH4, which were calculated separately, so it's at best metastable, and a loose complex of those would be lower.", "ωB97M-V": 2.61, "PBE0-D3(BJ)": 2.52, "r²SCAN-D4": 2.64, "B2GP-PLYP-D3(BJ)": 2.72, "CCSD(T)": 2.69}, {"member": "e⁻ + InH3(OMe2) → InH2(OMe2)⁻ (as loosely held pieces) + H", "note": "InH2(OMe2)⁻ has 1 stretched or broken In–O bond (4.46 Å). Without the long bond, its pieces are InH2 (Hirshfeld charge -0.90) and C2H6O (Hirshfeld charge -0.10). So this value isn't comparable with an intact ion's. In ωB97M-V the form found of InH2(OMe2)⁻ lies 1.54 eV above InH(OMe)⁻ and CH4, which were calculated separately, so it's at best metastable, and a loose complex of those would be lower.", "ωB97M-V": 2.05, "PBE0-D3(BJ)": 1.9, "r²SCAN-D4": 1.98, "B2GP-PLYP-D3(BJ)": 2.01, "CCSD(T)": 2.01}], "agreement": {"margin": 0.05, "all methods": {"on_each_member's_sign": {"agree": 3, "disagree": 0}, "on_each_pair's_order": {"agree": 3, "disagree": 0}}, "PBE0-D3(BJ) against ωB97M-V": {"on_each_member's_sign": {"agree": 3, "disagree": 0}, "on_each_pair's_order": {"agree": 3, "disagree": 0}, "mean_difference": -0.137, "mean_absolute_difference_as_percent_of_the_mean_size": 5.2, "mean_absolute_difference_in_changes_between_members_as_percent_of_their_mean_size": 6.6}, "r²SCAN-D4 against ωB97M-V": {"on_each_member's_sign": {"agree": 3, "disagree": 0}, "on_each_pair's_order": {"agree": 3, "disagree": 0}, "mean_difference": -0.0167, "mean_absolute_difference_as_percent_of_the_mean_size": 1.4, "mean_absolute_difference_in_changes_between_members_as_percent_of_their_mean_size": 8.2}, "B2GP-PLYP-D3(BJ) against ωB97M-V": {"on_each_member's_sign": {"agree": 3, "disagree": 0}, "on_each_pair's_order": {"agree": 3, "disagree": 0}, "mean_difference": 0.0533, "mean_absolute_difference_as_percent_of_the_mean_size": 3.0, "mean_absolute_difference_in_changes_between_members_as_percent_of_their_mean_size": 12.3}, "CCSD(T) against ωB97M-V": {"on_each_member's_sign": {"agree": 3, "disagree": 0}, "on_each_pair's_order": {"agree": 3, "disagree": 0}, "mean_difference": 0.0167, "mean_absolute_difference_as_percent_of_the_mean_size": 1.6, "mean_absolute_difference_in_changes_between_members_as_percent_of_their_mean_size": 9.8}}}]}